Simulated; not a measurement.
{"formula": "KBi2CuS4", "space_group": "Cmc2_1", "property": "phonon spectrum", "method": {"name": "harmonic phonons by finite displacements in r²SCAN", "program": "The DFT code for the forces and phonopy 4.13 for the interpolation, with our own scripts for the force constants and sums", "known_error": "In our tests of r²SCAN on insulators without moments, the highest optical frequency at Γ, without any longitudinal shift, was typically 1.3% from the measured one (91 crystals) and the entropy at 298 K 1.2% (62), with nine in ten within about 6 and 4%, but one soft polar mode was 30% too low."}, "notes": ["The force constants are from frozen waves at 6 distinct wavevectors, on a superlattice that is at least 8 Å across.", "The LO–TO splitting is from Born charges and ε∞ found by perturbation theory with r²SCAN.", "The optical frequencies at Γ are without the shift of the longitudinal modes.", "On a superlattice under 10 Å across the displacements may be off by 5% or more, since it has few of the long waves on which they rest.", "The sums over the modes are given whether or not the crystal survives to each temperature, and leave out anharmonicity and thermal expansion.", "An instability between the calculated wavevectors could be missed, as could a weak one to a uniform strain.", "The Debye temperature is that of a Debye spectrum with the same mean frequency, and can lie far from the usual one, which rests on the sound waves.", "The dispersion's lines are in the reciprocal axes of the conventional cell, and run from Γ up to the wave that doubles the primitive cell. A point with * is interpolated, which is least sure for the lowest branches, and can make a real mode imaginary. At ζ = 0 the longitudinal modes have their shift for that direction. On a superlattice under 10 Å across, a low mode with * can be off by half or more, as one was in our test of HfVGe.", "Wavevectors q are in the reciprocal axes of the conventional cell. After ≡ comes the shortest equivalent one.", "The vibrations are calculated without spin–orbit coupling, which can shift them with such heavy atoms.", "The remaining notes are on the crystal's structure and ground state.", "The ground state's two gaps alone don't show whether spin–orbit coupling has inverted the bands.", "r²SCAN puts Cu's and Ag's filled d levels too high, so such a compound's gap is typically 0.6 to 1.1 eV too narrow, and can close.", "With spin–orbit coupling a gap in r²SCAN is usually too narrow, unless the bands are inverted, so it needn't be nearer the real one than the gap without."], "values": {"has_imaginary_modes": false, "highest_frequency_cm-1": 298, "optical_frequencies_at_gamma_cm-1": [23, 27, 44, 46, 48, 52, 52, 59, 62, 65, 65, 67, 71, 72, 78, 80, 88, 94, 94, 99, 108, 108, 113, 121, 127, 146, 163, 170, 177, 181, 199, 207, 219, 220, 223, 234, 236, 239, 253, 260, 266, 268, 270, 270, 275], "highest_longitudinal_frequency_at_gamma_cm-1": 279, "frequencies_at_zone_boundary_cm-1": {"q = (0, 0, 1/2)": [18, 18, 19, 19, 35, 35, 45, 45, 54, 54, 55, 55, 67, 67, 70, 70, 75, 75, 85, 85, 97, 97, 104, 104, 110, 110, 124, 124, 159, 159, 179, 179, 198, 198, 222, 222, 227, 227, 235, 235, 252, 252, 265, 265, 269, 269, 275, 275], "q = (1, 0, 1/2) ≡ (0, 1, 1/2)": [28, 28, 30, 30, 41, 41, 47, 47, 58, 58, 59, 59, 63, 63, 77, 77, 85, 85, 89, 89, 98, 98, 105, 105, 105, 105, 122, 122, 174, 174, 178, 178, 198, 198, 220, 220, 222, 222, 228, 228, 258, 258, 267, 267, 269, 269, 276, 276], "q = (1, 0, 0) ≡ (0, 1, 0)": [29, 30, 30, 38, 38, 40, 42, 43, 58, 58, 59, 59, 61, 63, 77, 83, 83, 86, 88, 95, 96, 98, 99, 101, 108, 109, 123, 125, 152, 172, 176, 188, 195, 200, 217, 218, 221, 223, 227, 236, 256, 261, 267, 268, 270, 270, 270, 277], "q = (1/2, 1/2, 0)": [34, 34, 46, 51, 53, 56, 56, 60, 64, 64, 65, 78, 78, 78, 83, 84, 92, 94, 97, 102, 108, 109, 110, 113, 120, 124, 136, 139, 160, 165, 186, 187, 196, 202, 203, 206, 221, 227, 228, 230, 231, 232, 240, 250, 259, 265, 298, 298], "q = (1/2, 1/2, 1/2)": [34, 34, 48, 48, 52, 52, 62, 62, 63, 63, 69, 69, 80, 80, 85, 85, 92, 92, 100, 100, 109, 109, 110, 110, 123, 123, 138, 138, 162, 162, 194, 194, 199, 199, 206, 206, 218, 218, 230, 230, 232, 232, 245, 245, 263, 263, 297, 297]}, "dispersion_cm-1": {"(ζ, 0, 0)": {"ζ = 0": [0, 0, 0, 23, 27, 46, 48, 50, 52, 59, 61, 62, 65, 65, 71, 72, 78, 80, 88, 94, 94, 97, 99, 109, 113, 121, 127, 146, 163, 170, 176, 181, 199, 207, 219, 220, 222, 234, 236, 239, 242, 253, 260, 266, 270, 270, 275, 277], "ζ = 1/2*": [36, 36, 48, 51, 52, 53, 58, 61, 63, 63, 66, 78, 82, 83, 84, 85, 90, 93, 94, 98, 108, 110, 111, 112, 124, 128, 136, 138, 154, 161, 185, 187, 197, 201, 208, 211, 222, 223, 228, 229, 231, 232, 240, 250, 260, 266, 297, 298], "ζ = 1": [29, 30, 30, 38, 38, 40, 42, 43, 58, 58, 59, 59, 61, 63, 77, 83, 83, 86, 88, 95, 96, 98, 99, 101, 108, 109, 123, 125, 152, 172, 176, 188, 195, 200, 217, 218, 221, 223, 227, 236, 256, 261, 267, 268, 270, 270, 270, 277]}, "(0, ζ, 0)": {"ζ = 0": [0, 0, 0, 23, 27, 44, 46, 49, 52, 52, 59, 62, 65, 66, 67, 71, 72, 78, 80, 93, 94, 95, 99, 108, 109, 115, 125, 127, 146, 170, 177, 181, 199, 207, 218, 220, 223, 229, 236, 239, 252, 260, 262, 266, 268, 270, 272, 275], "ζ = 1/2*": [20, 21, 26, 33, 40, 43, 43, 46, 50, 56, 59, 60, 63, 64, 74, 78, 81, 83, 84, 86, 95, 98, 102, 106, 108, 110, 123, 126, 149, 176, 180, 181, 199, 202, 217, 221, 222, 223, 227, 238, 255, 261, 264, 268, 269, 270, 272, 277], "ζ = 1": [29, 30, 30, 38, 38, 40, 42, 43, 58, 58, 59, 59, 61, 63, 77, 83, 83, 86, 88, 95, 96, 98, 99, 101, 108, 109, 123, 125, 152, 172, 176, 188, 195, 200, 217, 218, 221, 223, 227, 236, 256, 261, 267, 268, 270, 270, 270, 277]}, "(0, 0, ζ)": {"ζ = 0": [0, 0, 0, 23, 28, 44, 46, 48, 52, 56, 59, 62, 65, 65, 67, 71, 75, 78, 84, 88, 94, 95, 99, 108, 109, 113, 121, 127, 156, 163, 177, 181, 191, 207, 219, 220, 223, 229, 234, 238, 251, 253, 266, 266, 268, 270, 270, 279], "ζ = 1/4*": [10, 10, 18, 22, 26, 44, 46, 46, 52, 55, 57, 57, 66, 67, 67, 73, 74, 76, 84, 87, 95, 96, 100, 107, 109, 112, 122, 126, 157, 161, 178, 181, 193, 203, 221, 222, 223, 229, 234, 237, 252, 253, 265, 266, 268, 269, 272, 278], "ζ = 1/2": [18, 18, 19, 19, 35, 35, 45, 45, 54, 54, 55, 55, 67, 67, 70, 70, 75, 75, 85, 85, 97, 97, 104, 104, 110, 110, 124, 124, 159, 159, 179, 179, 198, 198, 222, 222, 227, 227, 235, 235, 252, 252, 265, 265, 269, 269, 275, 275]}}, "density_of_states": {"bin_width_cm-1": 20, "percent_of_modes": [0, 5, 10, 14, 13, 9, 5, 2, 4, 7, 8, 7, 6, 6, 3]}, "mean_frequency_cm-1": 141, "mean_frequency_by_element_cm-1": {"K": 104, "Bi": 73, "Cu": 98, "S": 195}, "debye_temperature_of_the_mean_frequency_K": 270, "widest_gap_cm-1": 0, "zero_point_energy_meV_per_atom": 26.2, "vibrational_free_energy_meV_per_atom": {"50 K": 25, "100 K": 19, "200 K": -6, "298 K": -42, "600 K": -196, "1000 K": -459}, "vibrational_entropy_J_per_K_mol_atoms": {"50 K": 6.8, "100 K": 16.4, "200 K": 30.5, "298 K": 39.8, "600 K": 56.7, "1000 K": 69.4}, "isochoric_heat_capacity_J_per_K_mol_atoms": {"50 K": 10.3, "100 K": 17.6, "200 K": 22.5, "298 K": 23.8, "600 K": 24.6, "1000 K": 24.8}, "isochoric_specific_heat_at_298_K_J_per_g_K": 0.293, "mean_on_site_force_constant_N_per_m": {"K": 27, "Bi": 92, "Cu": 49, "S": 80}, "rms_displacement_along_one_axis_at_298_K_Å": {"K": 0.153, "Bi": 0.118, "Cu": 0.153, "S": 0.121}, "rms_displacement_along_one_axis_at_0_K_Å": {"K": 0.067, "Bi": 0.038, "Cu": 0.059, "S": 0.058}, "rms_displacement_by_axis_at_298_K_Å": {"K": {"a": 0.133, "b": 0.142, "c": 0.18}, "Bi": {"a": 0.109, "b": 0.122, "c": 0.122}, "Cu": {"a": 0.13, "b": 0.161, "c": 0.166}, "S": {"a": 0.105, "b": 0.118, "c": 0.138}}}, "structure": {"cell": {"a": 4.022, "b": 13.821, "c": 14.33}, "sites": [["K", "4a", 0, 0.1112, 0], ["Bi", "4a", 0, 0.3493, 0.2098], ["Bi", "4a", 0, 0.3817, 0.827], ["Cu", "4a", 0, 0.1486, 0.5262], ["S", "4a", 0, 0.0158, 0.78], ["S", "4a", 0, 0.2546, 0.373], ["S", "4a", 0, 0.2671, 0.6431], ["S", "4a", 0, 0.4289, 0.0065]], "relaxed_in": "r²SCAN", "starting_structure": "a measured one from the Crystallography Open Database"}, "ground_state": {"method": "r²SCAN", "program": "dft", "energy_above_hull_meV_per_atom": 1, "magnetic_order": "none"}, "notes_on_the_results": {"notes": ["The zone's boundary is listed only where a wave doubles the cell. The softest mode there has 80% of its kinetic energy on Bi and 10% on S, and moves the atoms mostly along a. Bi moves furthest.", "The spectrum has no gap wider than 6 cm⁻¹."]}, "run_times": {"this_property": ["r²SCAN single point, 130 runs: from 22 s (16 atoms, 192 k-points) to 3.7 min (32 atoms, 96 k-points) on 16 vCPUs, summing to 3.1 h.", "r²SCAN DFPT permittivity and Born charges with their ground state (16 atoms, 80 k-points, 363-point k-mesh for the density and further k-points of its own for the field's response): 3.3 min on 16 vCPUs (Intel Xeon).", "phonopy, phonon spectrum and thermal properties from given force constants (16 atoms): 6 s on 4 vCPUs (Intel Xeon).", "phonopy, phonon density of states from given force constants (16 atoms): 3 s on 4 vCPUs (Intel Xeon).", "phonopy, phonon dispersion from given force constants (16 atoms): 1 s on 4 vCPUs (Intel Xeon).", "Together these used 51 vCPU-hours."]}}